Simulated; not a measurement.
{"material": "amorphous Hf₀.₈Si₀.₂O₂ on SiGe", "family": "amorphous insulators on silicon, germanium and other cubic channels", "design": {"channel": "SiGe", "host": "Hf", "guest": "Si", "share": 0.2, "nitrogen": 0}, "what": "one periodic stack of amorphous Hf₀.₈Si₀.₂O₂ and SiGe(001), with two interfaces", "formula": "Hf32Ge44O96Si52", "method": "A stack is periodic, with two abrupt interfaces on SiGe(001), and has no native oxide, interlayer, hydrogen or fixed charge. The insulator has just enough extra anions to take the electrons of the faces' cut bonds. The channel is an unstrained, ordered cell of eight atoms, and not a random alloy. The insulator was melted and quenched between the faces by the learned potential PET-MAD, with every mass set to 25 u, under restraints that keep the channel whole, its back bonds free of anions, the anions apart and the film unpolarised. Then r²SCAN relaxed it for up to about eight steps at one k-point, with the channel's inner planes held, and lined up the two sides by the potentials at their atoms. The insulator's edges are medians over 6 cells of the glass alone, which PET-MAD quenched and r²SCAN relaxed. They are from PBE0 with 1/ε∞ of exact exchange, in one snapshot of PET-MAD's zero-point and 300 K vibrations. The channel's edges are HSE06's at r²SCAN's lattice, with the valence edge raised as spin–orbit coupling raises r²SCAN's. The code is our DFT code, but for the channel's lattice and spin–orbit shift and the glass's ε∞, which are VASP's.", "check_against_measurements": {"summary": "This method failed its check, against internal photoemission from one group on 12 channels and photoemission from seven groups on silicon. Between channels, a change in the insulator's conduction edge over the channel's valence edge was 0.68 eV off (root mean square), where 0.5 was allowed and predicting no change gives 0.70. A change of insulator was 0.69 eV off for electrons, against 0.64, and 0.87 for holes, against 0.92. Without silica, both were about twice as far off as predicting no change. Against internal photoemission, the conduction edges of insulators other than silica lay 0.5 eV too low on silicon, on average, and 0.5 eV too high on germanium. Barriers for holes were 0.7 eV too high on average, and Al₂O₃'s and HfO₂'s on silicon 0.9 to 2.3 eV too high. Nine of the alloy channels weren't compared, SiGe among them. The channel's gap, which the barrier for electrons subtracts, is unchecked, as are the density, the permittivity and the bonds.", "properties": {}}, "caveats": ["The potential feels no long-range field, and it sets where the ions near the interface end up, and so the interface's dipole. Melting eight pairs again in r²SCAN moved their mean barriers by up to 0.7 eV, and the standard errors leave that out.", "A stack has a gap if r²SCAN gives it over 0.3 eV at its one k-point. The others are averaged in, and the mean is unsound if they are the majority.", "By our own rule, a cell is partly crystallised if its cations' strongest Bragg peak is over half a perfect crystal's. Glassy ones have 0.15 to 0.4 of it, and some lie between.", "The hybrid's gaps of these glasses can miss those of real films by about 2 eV either way. Silica's is 9.9 eV against a measured 8.9 (Afanas'ev and Stesmans, 2000)."], "this_stack": {"electron_barrier_ev": 1.961, "hole_barrier_ev": 3.755, "r2scan_gap_at_one_k_point_ev": 1.082}, "mean_of_all_stacks": {"electron_barrier_ev": 2.363, "hole_barrier_ev": 3.356, "percent_with_a_gap": 100.0}, "partly_crystallised": false, "strongest_bragg_peak_of_the_cations": 0.288, "mean_atom_of_the_channel_faces": {"bonds_to_insulator_anions": 2.062, "bonds_to_insulator_cations": 0.0, "bonds_along_the_face": 0.0, "share_with_under_four_bonds": 0.0}, "largest_force_left_ev_angstrom": 0.125, "quench_ps": 13.8, "structure_from_learned_potential": {"lattice_angstrom": [[11.106, 0.0, 0.0], [0.0, 11.106, 0.0], [0.0, 0.0, 30.482]], "sites_fractional": [["Si", 0.975, 0.9766, 0.4541], ["Ge", 0.2744, 0.2799, 0.4643], ["Si", 0.9812, 0.4541, 0.461], ["Ge", 0.2519, 0.7666, 0.4534], ["Si", 0.4782, 0.956, 0.4626], ["Ge", 0.7637, 0.2599, 0.4488], ["Si", 0.4894, 0.4838, 0.4568], ["Ge", 0.7657, 0.7726, 0.4536], ["Si", 0.1236, 0.3687, 0.4125], ["Ge", 0.3849, 0.1203, 0.4191], ["Si", 0.1158, 0.8783, 0.4081], ["Ge", 0.3777, 0.6222, 0.4121], ["Si", 0.6199, 0.3781, 0.4088], ["Ge", 0.8827, 0.1203, 0.4071], ["Si", 0.6154, 0.8737, 0.4095], ["Ge", 0.8878, 0.6167, 0.4159], ["Si", 0.0068, 0.2477, 0.3642], ["Ge", 0.2491, 0.0075, 0.3673], ["Si", 0.0012, 0.7448, 0.3654], ["Ge", 0.2448, 0.5002, 0.3663], ["Si", 0.5004, 0.2453, 0.3667], ["Ge", 0.7432, 0.0002, 0.3645], ["Si", 0.5001, 0.7455, 0.3646], ["Ge", 0.7497, 0.5052, 0.3662], ["Si", 0.1223, 0.125, 0.3188], ["Ge", 0.3778, 0.375, 0.3188], ["Si", 0.1223, 0.625, 0.3188], ["Ge", 0.3778, 0.875, 0.3188], ["Si", 0.6223, 0.125, 0.3188], ["Ge", 0.8778, 0.375, 0.3188], ["Si", 0.6223, 0.625, 0.3188], ["Ge", 0.8778, 0.875, 0.3188], ["Si", 0.0027, 0.0, 0.2733], ["Ge", 0.2472, 0.25, 0.2733], ["Si", 0.0027, 0.5, 0.2733], ["Ge", 0.2472, 0.75, 0.2733], ["Si", 0.5027, 0.0, 0.2733], ["Ge", 0.7472, 0.25, 0.2733], ["Si", 0.5027, 0.5, 0.2733], ["Ge", 0.7472, 0.75, 0.2733], ["Si", 0.1223, 0.375, 0.2277], ["Ge", 0.3778, 0.125, 0.2277], ["Si", 0.1223, 0.875, 0.2277], ["Ge", 0.3778, 0.625, 0.2277], ["Si", 0.6223, 0.375, 0.2277], ["Ge", 0.8778, 0.125, 0.2277], ["Si", 0.6223, 0.875, 0.2277], ["Ge", 0.8778, 0.625, 0.2277], ["Si", 0.0027, 0.25, 0.1822], ["Ge", 0.2472, 0.0, 0.1822], ["Si", 0.0027, 0.75, 0.1822], ["Ge", 0.2472, 0.5, 0.1822], ["Si", 0.5027, 0.25, 0.1822], ["Ge", 0.7472, 0.0, 0.1822], ["Si", 0.5027, 0.75, 0.1822], ["Ge", 0.7472, 0.5, 0.1822], ["Si", 0.1223, 0.125, 0.1366], ["Ge", 0.3778, 0.375, 0.1366], ["Si", 0.1223, 0.625, 0.1366], ["Ge", 0.3778, 0.875, 0.1366], ["Si", 0.6223, 0.125, 0.1366], ["Ge", 0.8778, 0.375, 0.1366], ["Si", 0.6223, 0.625, 0.1366], ["Ge", 0.8778, 0.875, 0.1366], ["Si", 0.0087, 0.0008, 0.0906], ["Ge", 0.2501, 0.2466, 0.0877], ["Si", 0.005, 0.5027, 0.0912], ["Ge", 0.2509, 0.7477, 0.0899], ["Si", 0.5026, 0.0039, 0.0896], ["Ge", 0.7497, 0.2435, 0.0929], ["Si", 0.5041, 0.5003, 0.092], ["Ge", 0.7528, 0.7459, 0.0899], ["Si", 0.1204, 0.377, 0.0451], ["Ge", 0.3895, 0.1321, 0.0394], ["Si", 0.1317, 0.8801, 0.0444], ["Ge", 0.3861, 0.6229, 0.0445], ["Si", 0.6238, 0.37, 0.0511], ["Ge", 0.8906, 0.1347, 0.0474], ["Si", 0.6312, 0.8798, 0.047], ["Ge", 0.8935, 0.6325, 0.0435], ["Si", 0.9818, 0.2769, 0.9988], ["Ge", 0.2752, 0.9821, 0.9928], ["Si", 0.0152, 0.7647, 0.997], ["Ge", 0.2338, 0.5164, 0.9996], ["Si", 0.5152, 0.2669, 0.9964], ["Ge", 0.7812, 0.9912, 0.0036], ["Si", 0.4979, 0.7691, 0.0041], ["Ge", 0.7719, 0.476, 0.0102], ["Hf", 0.8716, 0.7038, 0.8613], ["Hf", 0.0677, 0.4454, 0.569], ["O", 0.6521, 0.855, 0.8053], ["O", 0.158, 0.3402, 0.6211], ["O", 0.3792, 0.6364, 0.6526], ["O", 0.7684, 0.4969, 0.889], ["Hf", 0.3162, 0.4075, 0.7713], ["Hf", 0.7249, 0.8887, 0.6636], ["O", 0.7903, 0.2769, 0.7098], ["Hf", 0.1413, 0.6377, 0.9175], ["Hf", 0.4446, 0.8693, 0.9142], ["O", 0.7564, 0.5053, 0.7279], ["Hf", 0.4163, 0.7632, 0.6083], ["Hf", 0.9941, 0.0264, 0.5595], ["O", 0.2321, 0.269, 0.5214], ["O", 0.0047, 0.1826, 0.8261], ["O", 0.9714, 0.9363, 0.7422], ["O", 0.0345, 0.0391, 0.4972], ["O", 0.8932, 0.935, 0.662], ["Si", 0.8566, 0.1972, 0.8171], ["O", 0.0565, 0.1863, 0.7221], ["O", 0.9951, 0.5401, 0.7554], ["Si", 0.6643, 0.1994, 0.7057], ["Hf", 0.8172, 0.5921, 0.6119], ["Hf", 0.1319, 0.7236, 0.5618], ["O", 0.2386, 0.0245, 0.745], ["O", 0.1303, 0.646, 0.9888], ["O", 0.7193, 0.5644, 0.5611], ["Hf", 0.6368, 0.6097, 0.9158], ["O", 0.5479, 0.9835, 0.5071], ["Si", 0.5959, 0.7311, 0.8204], ["Hf", 0.1877, 0.9028, 0.8756], ["O", 0.1913, 0.0274, 0.8255], ["O", 0.8577, 0.8901, 0.8539], ["O", 0.9135, 0.365, 0.581], ["O", 0.4474, 0.1219, 0.5731], ["O", 0.3995, 0.8714, 0.9869], ["O", 0.0498, 0.207, 0.9599], ["O", 0.1179, 0.7363, 0.7408], ["Hf", 0.3857, 0.3643, 0.9002], ["O", 0.7445, 0.8398, 0.725], ["Hf", 0.2984, 0.2218, 0.5796], ["O", 0.3706, 0.923, 0.8582], ["O", 0.2607, 0.5858, 0.7755], ["O", 0.5258, 0.7018, 0.5636], ["O", 0.6996, 0.1722, 0.4899], ["Hf", 0.1, 0.6579, 0.8035], ["Hf", 0.0755, 0.2004, 0.8939], ["O", 0.3842, 0.4393, 0.8314], ["O", 0.6228, 0.1993, 0.9704], ["O", 0.8307, 0.1012, 0.5673], ["O", 0.5397, 0.7413, 0.8713], ["Hf", 0.108, 0.178, 0.6524], ["O", 0.7775, 0.1637, 0.86], ["O", 0.0432, 0.7973, 0.9435], ["O", 0.3609, 0.8303, 0.7326], ["Hf", 0.2836, 0.6713, 0.7149], ["O", 0.6501, 0.2528, 0.5732], ["O", 0.209, 0.8002, 0.6693], ["O", 0.5431, 0.7372, 0.9546], ["O", 0.2078, 0.5591, 0.588], ["O", 0.8343, 0.0941, 0.7776], ["O", 0.3647, 0.8691, 0.4738], ["O", 0.237, 0.7809, 0.8187], ["O", 0.9823, 0.6033, 0.5834], ["Si", 0.0181, 0.5562, 0.7022], ["O", 0.3468, 0.2236, 0.7647], ["O", 0.3869, 0.3566, 0.6065], ["O", 0.969, 0.5745, 0.9175], ["O", 0.1105, 0.002, 0.6711], ["Hf", 0.1513, 0.1654, 0.7796], ["O", 0.7556, 0.4337, 0.6434], ["O", 0.5805, 0.2241, 0.7478], ["O", 0.7881, 0.0354, 0.9451], ["Hf", 0.3313, 0.9245, 0.7914], ["O", 0.7084, 0.6301, 0.8233], ["O", 0.6437, 0.0044, 0.6136], ["O", 0.5192, 0.2558, 0.8873], ["O", 0.7767, 0.7477, 0.9138], ["O", 0.4408, 0.913, 0.6442], ["Hf", 0.8176, 0.89, 0.7827], ["O", 0.9535, 0.4335, 0.6833], ["Hf", 0.4997, 0.0946, 0.6353], ["Hf", 0.7956, 0.2589, 0.607], ["Hf", 0.0353, 0.8329, 0.6911], ["Hf", 0.8281, 0.5106, 0.7874], ["O", 0.4733, 0.034, 0.7876], ["Hf", 0.3663, 0.6212, 0.8471], ["Si", 0.9109, 0.4686, 0.888], ["O", 0.1546, 0.5508, 0.6843], ["O", 0.949, 0.5348, 0.8388], ["Si", 0.8106, 0.4151, 0.6924], ["O", 0.2426, 0.4936, 0.9412], ["O", 0.1678, 0.7203, 0.4998], ["O", 0.2364, 0.2631, 0.8885], ["O", 0.6089, 0.2308, 0.6585], ["O", 0.2727, 0.9731, 0.9332], ["O", 0.1191, 0.1276, 0.5869], ["O", 0.2914, 0.7417, 0.9034], ["Hf", 0.6468, 0.1465, 0.9071], ["O", 0.5584, 0.5485, 0.4971], ["O", 0.8713, 0.8855, 0.4731], ["Si", 0.4606, 0.1374, 0.752], ["O", 0.4724, 0.5351, 0.8976], ["O", 0.3903, 0.3899, 0.475], ["O", 0.0531, 0.7563, 0.8644], ["O", 0.2758, 0.812, 0.5781], ["O", 0.9065, 0.7287, 0.794], ["O", 0.0553, 0.4794, 0.5058], ["Si", 0.6236, 0.6393, 0.5316], ["Hf", 0.9061, 0.0823, 0.7102], ["O", 0.1893, 0.5684, 0.8568], ["O", 0.1608, 0.3422, 0.7844], ["O", 0.6718, 0.5366, 0.9717], ["O", 0.6988, 0.7405, 0.5051], ["O", 0.7299, 0.733, 0.6324], ["O", 0.9261, 0.173, 0.6483], ["O", 0.4223, 0.3415, 0.9664], ["O", 0.4784, 0.6769, 0.7967], ["O", 0.0438, 0.0138, 0.8992], ["O", 0.8922, 0.8737, 0.9896], ["O", 0.9619, 0.3379, 0.8921], ["O", 0.3512, 0.4596, 0.7077], ["O", 0.8279, 0.337, 0.8007], ["O", 0.9503, 0.6691, 0.6772], ["Hf", 0.9001, 0.9137, 0.9187], ["O", 0.8698, 0.3652, 0.473], ["Hf", 0.2926, 0.9618, 0.6859], ["O", 0.0193, 0.8589, 0.5748], ["Hf", 0.2954, 0.4705, 0.6425], ["O", 0.4518, 0.0765, 0.703], ["O", 0.5634, 0.9951, 0.9119], ["Hf", 0.6478, 0.0955, 0.5443], ["O", 0.7195, 0.065, 0.7006], ["O", 0.8747, 0.3696, 0.9838], ["O", 0.297, 0.1301, 0.6439]]}, "structure_after_r2scan": {"lattice_angstrom": [[11.106, 0.0, 0.0], [0.0, 11.106, 0.0], [0.0, 0.0, 30.482]], "sites_fractional": [["Si", 0.9714, 0.9782, 0.4524], ["Ge", 0.2729, 0.2804, 0.461], ["Si", 0.9773, 0.4558, 0.4595], ["Ge", 0.249, 0.7679, 0.4517], ["Si", 0.4741, 0.9573, 0.46], ["Ge", 0.7599, 0.2624, 0.4473], ["Si", 0.4853, 0.4852, 0.4545], ["Ge", 0.7617, 0.7736, 0.4524], ["Si", 0.121, 0.3694, 0.412], ["Ge", 0.3828, 0.1223, 0.4181], ["Si", 0.1143, 0.8788, 0.4075], ["Ge", 0.3744, 0.6246, 0.4112], ["Si", 0.6176, 0.3788, 0.4079], ["Ge", 0.8792, 0.123, 0.4065], ["Si", 0.613, 0.8729, 0.4087], ["Ge", 0.8848, 0.6192, 0.4161], ["Si", 0.0057, 0.2478, 0.3634], ["Ge", 0.2487, 0.0068, 0.3664], ["Si", 1.0, 0.7449, 0.3649], ["Ge", 0.2438, 0.4992, 0.3655], ["Si", 0.4996, 0.2456, 0.3657], ["Ge", 0.7422, 0.9989, 0.3638], ["Si", 0.4991, 0.7454, 0.3636], ["Ge", 0.7495, 0.5046, 0.3656], ["Si", 0.1223, 0.125, 0.3188], ["Ge", 0.3778, 0.375, 0.3188], ["Si", 0.1223, 0.625, 0.3188], ["Ge", 0.3778, 0.875, 0.3188], ["Si", 0.6223, 0.125, 0.3188], ["Ge", 0.8778, 0.375, 0.3188], ["Si", 0.6223, 0.625, 0.3188], ["Ge", 0.8778, 0.875, 0.3188], ["Si", 0.0027, 0.0, 0.2733], ["Ge", 0.2472, 0.25, 0.2733], ["Si", 0.0027, 0.5, 0.2733], ["Ge", 0.2472, 0.75, 0.2733], ["Si", 0.5027, 0.0, 0.2733], ["Ge", 0.7472, 0.25, 0.2733], ["Si", 0.5027, 0.5, 0.2733], ["Ge", 0.7472, 0.75, 0.2733], ["Si", 0.1223, 0.375, 0.2277], ["Ge", 0.3778, 0.125, 0.2277], ["Si", 0.1223, 0.875, 0.2277], ["Ge", 0.3778, 0.625, 0.2277], ["Si", 0.6223, 0.375, 0.2277], ["Ge", 0.8778, 0.125, 0.2277], ["Si", 0.6223, 0.875, 0.2277], ["Ge", 0.8778, 0.625, 0.2277], ["Si", 0.0027, 0.25, 0.1822], ["Ge", 0.2472, 0.0, 0.1822], ["Si", 0.0027, 0.75, 0.1822], ["Ge", 0.2472, 0.5, 0.1822], ["Si", 0.5027, 0.25, 0.1822], ["Ge", 0.7472, 0.0, 0.1822], ["Si", 0.5027, 0.75, 0.1822], ["Ge", 0.7472, 0.5, 0.1822], ["Si", 0.1223, 0.125, 0.1366], ["Ge", 0.3778, 0.375, 0.1366], ["Si", 0.1223, 0.625, 0.1366], ["Ge", 0.3778, 0.875, 0.1366], ["Si", 0.6223, 0.125, 0.1366], ["Ge", 0.8778, 0.375, 0.1366], ["Si", 0.6223, 0.625, 0.1366], ["Ge", 0.8778, 0.875, 0.1366], ["Si", 0.0056, 0.003, 0.0906], ["Ge", 0.2484, 0.2478, 0.0879], ["Si", 0.0027, 0.5044, 0.0908], ["Ge", 0.2498, 0.749, 0.0897], ["Si", 0.4999, 0.0051, 0.0894], ["Ge", 0.7471, 0.2456, 0.093], ["Si", 0.5021, 0.5015, 0.0919], ["Ge", 0.7512, 0.7475, 0.0901], ["Si", 0.1177, 0.3772, 0.0448], ["Ge", 0.3851, 0.1334, 0.0382], ["Si", 0.127, 0.8804, 0.0444], ["Ge", 0.383, 0.6223, 0.0433], ["Si", 0.6205, 0.3712, 0.0505], ["Ge", 0.8855, 0.1356, 0.0464], ["Si", 0.6268, 0.8792, 0.0467], ["Ge", 0.8888, 0.6337, 0.0423], ["Si", 0.9775, 0.2794, 0.9986], ["Ge", 0.2695, 0.9816, 0.993], ["Si", 0.011, 0.7669, 0.9969], ["Ge", 0.2278, 0.5183, 0.9995], ["Si", 0.5107, 0.2697, 0.9958], ["Ge", 0.7755, 0.9909, 0.0037], ["Si", 0.4919, 0.7711, 0.0039], ["Ge", 0.7669, 0.4766, 0.0096], ["Hf", 0.8627, 0.7037, 0.8606], ["Hf", 0.0516, 0.4488, 0.5692], ["O", 0.6435, 0.8596, 0.8045], ["O", 0.1466, 0.343, 0.6197], ["O", 0.3678, 0.6412, 0.65], ["O", 0.7634, 0.5063, 0.8855], ["Hf", 0.3071, 0.4116, 0.7703], ["Hf", 0.7145, 0.8892, 0.6639], ["O", 0.7811, 0.2799, 0.708], ["Hf", 0.1334, 0.6395, 0.9173], ["Hf", 0.4358, 0.8712, 0.9136], ["O", 0.7451, 0.5082, 0.7275], ["Hf", 0.4081, 0.7664, 0.6058], ["Hf", 0.9846, 0.0293, 0.558], ["O", 0.2325, 0.2607, 0.5177], ["O", 0.9969, 0.1841, 0.8246], ["O", 0.9626, 0.9377, 0.7416], ["O", 0.0274, 0.0416, 0.4961], ["O", 0.8826, 0.934, 0.6609], ["Si", 0.8488, 0.1998, 0.8161], ["O", 0.048, 0.1894, 0.7212], ["O", 0.9841, 0.5413, 0.7539], ["Si", 0.6563, 0.2006, 0.7044], ["Hf", 0.8048, 0.5938, 0.6115], ["Hf", 0.1214, 0.7243, 0.5593], ["O", 0.2298, 0.0265, 0.7439], ["O", 0.124, 0.6475, 0.9879], ["O", 0.7086, 0.5672, 0.5605], ["Hf", 0.6283, 0.6119, 0.9155], ["O", 0.5432, 0.9863, 0.5048], ["Si", 0.5867, 0.7362, 0.8197], ["Hf", 0.1788, 0.9046, 0.8744], ["O", 0.1847, 0.0304, 0.8245], ["O", 0.849, 0.89, 0.8531], ["O", 0.8981, 0.3688, 0.582], ["O", 0.4369, 0.1243, 0.5717], ["O", 0.3936, 0.8721, 0.9859], ["O", 0.044, 0.2119, 0.9586], ["O", 0.1064, 0.7364, 0.7393], ["Hf", 0.3783, 0.3661, 0.8999], ["O", 0.7379, 0.8418, 0.7248], ["Hf", 0.2878, 0.2231, 0.5777], ["O", 0.3624, 0.9232, 0.8571], ["O", 0.2503, 0.5884, 0.7741], ["O", 0.5155, 0.7052, 0.5603], ["O", 0.6959, 0.175, 0.4888], ["Hf", 0.091, 0.6584, 0.8027], ["Hf", 0.0676, 0.2017, 0.8932], ["O", 0.3764, 0.4429, 0.8301], ["O", 0.6167, 0.2026, 0.9688], ["O", 0.8205, 0.1015, 0.5667], ["O", 0.5334, 0.7447, 0.8708], ["Hf", 0.0978, 0.1819, 0.6513], ["O", 0.7698, 0.1644, 0.8589], ["O", 0.0353, 0.7969, 0.943], ["O", 0.3504, 0.8322, 0.7306], ["Hf", 0.2727, 0.6734, 0.7132], ["O", 0.6404, 0.2554, 0.5714], ["O", 0.1961, 0.8035, 0.668], ["O", 0.5376, 0.7387, 0.9544], ["O", 0.1946, 0.5611, 0.5868], ["O", 0.8264, 0.0974, 0.7765], ["O", 0.3604, 0.8714, 0.4722], ["O", 0.2239, 0.7853, 0.8171], ["O", 0.9689, 0.6074, 0.5825], ["Si", 0.0062, 0.5587, 0.7009], ["O", 0.337, 0.2279, 0.7616], ["O", 0.3749, 0.359, 0.6051], ["O", 0.964, 0.5711, 0.9165], ["O", 0.0976, 0.0058, 0.6705], ["Hf", 0.1433, 0.1685, 0.7785], ["O", 0.7397, 0.4374, 0.6431], ["O", 0.5704, 0.2279, 0.7456], ["O", 0.7793, 0.0349, 0.9448], ["Hf", 0.3234, 0.9256, 0.7902], ["O", 0.6973, 0.6338, 0.8213], ["O", 0.6337, 0.0054, 0.6132], ["O", 0.5114, 0.2582, 0.8864], ["O", 0.7706, 0.7498, 0.9136], ["O", 0.4268, 0.9162, 0.6418], ["Hf", 0.8104, 0.8929, 0.7829], ["O", 0.9404, 0.4374, 0.6812], ["Hf", 0.4895, 0.0957, 0.6334], ["Hf", 0.7801, 0.2598, 0.6076], ["Hf", 0.0242, 0.834, 0.6903], ["Hf", 0.8182, 0.5137, 0.7866], ["O", 0.4627, 0.0383, 0.7856], ["Hf", 0.3578, 0.6237, 0.8469], ["Si", 0.9045, 0.469, 0.8861], ["O", 0.1423, 0.5536, 0.6824], ["O", 0.9435, 0.5356, 0.8371], ["Si", 0.798, 0.419, 0.6914], ["O", 0.2366, 0.496, 0.9409], ["O", 0.1611, 0.721, 0.4976], ["O", 0.2278, 0.2656, 0.8873], ["O", 0.6042, 0.2305, 0.6564], ["O", 0.265, 0.9739, 0.9328], ["O", 0.109, 0.1309, 0.5853], ["O", 0.283, 0.7435, 0.9018], ["Hf", 0.6388, 0.1482, 0.9062], ["O", 0.5545, 0.5514, 0.4945], ["O", 0.8663, 0.8882, 0.4708], ["Si", 0.4509, 0.1408, 0.7498], ["O", 0.4643, 0.5379, 0.8968], ["O", 0.385, 0.3931, 0.473], ["O", 0.0442, 0.7567, 0.864], ["O", 0.2656, 0.8104, 0.5764], ["O", 0.897, 0.7291, 0.7933], ["O", 0.0475, 0.4797, 0.5058], ["Si", 0.6164, 0.6424, 0.5297], ["Hf", 0.899, 0.083, 0.7091], ["O", 0.1821, 0.5704, 0.8558], ["O", 0.1525, 0.3456, 0.7834], ["O", 0.6683, 0.5315, 0.9689], ["O", 0.6956, 0.7425, 0.5042], ["O", 0.7171, 0.7349, 0.6317], ["O", 0.9171, 0.1728, 0.6471], ["O", 0.4175, 0.3437, 0.9654], ["O", 0.466, 0.6862, 0.7964], ["O", 0.035, 0.0149, 0.898], ["O", 0.8865, 0.8745, 0.9887], ["O", 0.9493, 0.336, 0.8896], ["O", 0.3393, 0.466, 0.7062], ["O", 0.8193, 0.339, 0.7995], ["O", 0.938, 0.6713, 0.6761], ["Hf", 0.8914, 0.9139, 0.9185], ["O", 0.8658, 0.3672, 0.4716], ["Hf", 0.2805, 0.9647, 0.6844], ["O", 0.0113, 0.8619, 0.5721], ["Hf", 0.2842, 0.4746, 0.6404], ["O", 0.4421, 0.0795, 0.7009], ["O", 0.5522, 0.9988, 0.9109], ["Hf", 0.6413, 0.098, 0.5422], ["O", 0.712, 0.0667, 0.6999], ["O", 0.8711, 0.3719, 0.983], ["O", 0.2849, 0.1311, 0.6428]]}, "definitions": "The barrier for holes is the channel's valence edge less the insulator's, and that for electrons is the insulator's conduction edge less the channel's. By our own rule, the glass's valence edge passes over one filled level for every 20 anions, which in oxides usually puts it 0.2 to 0.7 eV under the highest, and with nitrogen can put it further. Its conduction edge passes over up to as many empty levels that are spread over fewer than ten atoms.", "run_times": ["r²SCAN and HSE06 on the channel's crystal in our DFT code (8 atoms): 40 s on 16 vCPUs (AMD EPYC).", "melt, quench and vibrations of the glass with PET-MAD, 6 runs (105 atoms): 2,193 to 2,435 s each on 4 vCPUs (AMD EPYC).", "r²SCAN relaxation of the glass in our DFT code, 6 runs (105 atoms): 224 to 977 s each on 16 vCPUs (AMD EPYC, Intel Xeon).", "levels of the glass in our DFT code, once with HSE06 and twice with dielectric-dependent PBE0, 6 runs (105 atoms): 405 to 776 s each on 16 vCPUs (AMD EPYC, Intel Xeon).", "melt and quench of the insulator on the channel with PET-MAD, 10 runs (224 atoms): 517 to 1,326 s each on 16 vCPUs (AMD EPYC, Intel Xeon).", "r²SCAN relaxation of the stack in our DFT code, 10 runs (224 atoms): 191 to 578 s each on 16 vCPUs (AMD EPYC, Intel Xeon)."]}